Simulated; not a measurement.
{"formula": "Ca2Fe(BO3)2", "space_group": "P-1", "property": "Bader charges", "method": {"name": "r²SCAN+U (U = 2.5 eV on Fe), with Bader's analysis of the density", "program": "our DFT code", "known_error": "In our tests on over 100 crystals, our DFT code's and VASP's mean charges of an element differed by 0.01 e in the median, and by about 0.3 e at most, in perchlorates, where our DFT code's match a calculation with all the electrons."}, "notes": ["A Bader charge is not an oxidation state: in a salt it's usually smaller, and in an alloy it also counts how the atoms share the space.", "Our own script averages the atoms' charges, and gives any maximum of the density on a bond between two like atoms of a non-metal or metalloid to those atoms.", "The remaining notes are on the crystal's structure and ground state.", "In our tests on oxides, the gap in r²SCAN with a U missed measured ones by 0.5 eV on average, and was about as often too wide as too narrow.", "r²SCAN+U can choose the wrong magnetic order, or give one to a crystal that really has none."], "caution": "The crystal's structure or ground state is in some doubt; see the notes after the results.", "values": {"mean_charges_e": {"Ca": 1.63, "Fe": 1.5, "B": 2.4, "O": -1.59}, "mean_basin_volumes_Å3": {"Ca": 11.6, "Fe": 9.3, "B": 1.5, "O": 13.5}}, "structure": {"cell": {"a": 5.062, "b": 5.061, "c": 6, "alpha": 64.49, "beta": 87.95, "gamma": 59.84}, "sites": [["Ca", "2i", 0.1943, 0.5261, 0.6873], ["Fe", "1a", 0, 0, 0], ["B", "2i", 0.4538, 0.2063, 0.2438], ["O", "2i", 0.2225, 0.0125, 0.6837], ["O", "2i", 0.2691, 0.1485, 0.1378], ["O", "2i", 0.3243, 0.5022, 0.2731]], "relaxed_in": "r²SCAN+U (U = 2.5 eV on Fe)", "starting_structure": "a calculated one from the Alexandria database"}, "ground_state": {"method": "r²SCAN+U", "program": "our DFT code", "energy_above_hull_meV_per_atom": 27, "magnetic_order": "antiferromagnetic"}, "notes_on_the_results": {"notes": ["The remaining notes are on the crystal's structure and ground state.", "The lowest calculated mixture of competing phases rests on the fitted energy of Fe, with which that metal's compounds are usually off by 0.1 eV for each of its atoms, and seldom by over 0.3. Alloys and other metal-rich compounds of Fe are left out in r²SCAN+U, and one of them might lower the mixture."]}, "run_times": {"this_property": ["Our DFT code, r²SCAN+U single point with Bader charges (22 atoms, 192 k-points, spin-polarised): 49 s on 16 vCPUs (AMD EPYC)."]}}